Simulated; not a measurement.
{"series": "Ni adatoms on Mo(110), under strain", "what_changes": "the biaxial strain", "about": "These values are gathered from the members' own records, and the series may have further members that aren't given here. A pair of members is compared in the methods that have both. The methods disagree on it if two put it in opposite orders, each by more than any stated margin, and it's otherwise too close to tell if one is within that margin. Signs are counted likewise. A percentage is null where the mean size is within the margin. Agreement between methods doesn't show that they're right.", "quantities": [{"quantity": "barrier for hopping, in the easiest direction, in eV", "methods_and_checks": [{"for": ["3% of biaxial compression", "1.5% of biaxial compression", "1.5% of biaxial tension", "3% of biaxial tension"], "about": "Plane-wave PAW in the DFT code. Sites and paths were searched on a learned potential that was corrected to each member's first method, and were converged in every semilocal one, while any hybrid's values are single points. A barrier for hopping is the highest saddle on the lowest route that was found from the adatom's lowest site to a copy of it, less that site's energy. On flat faces, mostly of metals, r²SCAN+rVV10's barriers have a median error of 26% against 87 measurements, which misses our mark of 20%. No strained, capped, alloyed or partly covered metal was among them."}, {"for": ["no strain"], "about": "Plane-wave PAW in the DFT code. Sites and paths were searched on a learned potential that was corrected to each member's first method, and were converged in every semilocal one, while any hybrid's values are single points. A barrier for hopping is the highest saddle on the lowest route that was found from the adatom's lowest site to a copy of it, less that site's energy. On flat faces, mostly of metals, r²SCAN+rVV10's barriers have a median error of 26% against 87 measurements, which misses our mark of 20%."}], "members": [{"member": "3% of biaxial compression", "r²SCAN+rVV10": 0.429, "PBEsol": 0.441, "RPBE": 0.384}, {"member": "1.5% of biaxial compression", "r²SCAN+rVV10": 0.424, "PBEsol": 0.441, "RPBE": 0.382}, {"member": "no strain", "r²SCAN+rVV10": 0.421, "PBEsol": 0.442, "RPBE": 0.38}, {"member": "1.5% of biaxial tension", "r²SCAN+rVV10": 0.417, "PBEsol": 0.441, "RPBE": 0.377}, {"member": "3% of biaxial tension", "r²SCAN+rVV10": 0.411, "PBEsol": 0.438, "RPBE": 0.371}], "agreement": {"margin": 0.02, "all methods": {"on_each_member's_sign": {"agree": 5, "disagree": 0}, "on_each_pair's_order": {"agree": 0, "disagree": 0, "too_close_to_tell": 10}}, "PBEsol against r²SCAN+rVV10": {"on_each_member's_sign": {"agree": 5, "disagree": 0}, "on_each_pair's_order": {"agree": 0, "disagree": 0, "too_close_to_tell": 10}, "mean_difference": 0.0202, "mean_absolute_difference_as_percent_of_the_mean_size": 4.8, "mean_absolute_difference_in_changes_between_members_as_percent_of_their_mean_size": null}, "RPBE against r²SCAN+rVV10": {"on_each_member's_sign": {"agree": 5, "disagree": 0}, "on_each_pair's_order": {"agree": 0, "disagree": 0, "too_close_to_tell": 10}, "mean_difference": -0.0416, "mean_absolute_difference_as_percent_of_the_mean_size": 9.9, "mean_absolute_difference_in_changes_between_members_as_percent_of_their_mean_size": null}}}, {"quantity": "adsorption energy, in eV", "methods_and_checks": ["Plane-wave PAW in the DFT code. Sites and paths were searched on a learned potential that was corrected to each member's first method, and were converged in every semilocal one, while any hybrid's values are single points. An adsorption energy is from the clean slab and the free atom, and is negative where the atom binds. Against 26 measured adsorption energies of metal atoms, nearly all on metals, r²SCAN+rVV10's median error is 26% (0.53 eV; always guessing the measured median gives 15%), and it binds too strongly in 21. That misses our mark of 10%."], "members": [{"member": "3% of biaxial compression", "r²SCAN+rVV10": -4.482, "PBEsol": -5.21, "RPBE": -4.103}, {"member": "1.5% of biaxial compression", "r²SCAN+rVV10": -4.49, "PBEsol": -5.213, "RPBE": -4.102}, {"member": "no strain", "r²SCAN+rVV10": -4.481, "PBEsol": -5.21, "RPBE": -4.094}, {"member": "1.5% of biaxial tension", "r²SCAN+rVV10": -4.489, "PBEsol": -5.224, "RPBE": -4.104}, {"member": "3% of biaxial tension", "r²SCAN+rVV10": -4.497, "PBEsol": -5.239, "RPBE": -4.109}], "agreement": {"margin": 0.02, "all methods": {"on_each_member's_sign": {"agree": 5, "disagree": 0}, "on_each_pair's_order": {"agree": 0, "disagree": 0, "too_close_to_tell": 10}}, "PBEsol against r²SCAN+rVV10": {"on_each_member's_sign": {"agree": 5, "disagree": 0}, "on_each_pair's_order": {"agree": 0, "disagree": 0, "too_close_to_tell": 10}, "mean_difference": -0.731, "mean_absolute_difference_as_percent_of_the_mean_size": 16.3, "mean_absolute_difference_in_changes_between_members_as_percent_of_their_mean_size": null}, "RPBE against r²SCAN+rVV10": {"on_each_member's_sign": {"agree": 5, "disagree": 0}, "on_each_pair's_order": {"agree": 0, "disagree": 0, "too_close_to_tell": 10}, "mean_difference": 0.385, "mean_absolute_difference_as_percent_of_the_mean_size": 8.6, "mean_absolute_difference_in_changes_between_members_as_percent_of_their_mean_size": null}}}]}